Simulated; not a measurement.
{"formula": "Y2Pt3CuAl4", "space_group": "P-4m2", "property": "relaxed structure and formation energy", "method": {"name": "r²SCAN", "program": "dft", "known_error": "On alloys and other crystals with few anions or none in our tests, it missed measured formation enthalpies by 0.05 eV per atom and volumes by 1.5% on average. Its competing phases and elements may have used any of our builds. Put on one zero, their energies agreed within 0.13 meV per atom in nine of ten, but about one magnetic run in fifty ended in another state."}, "notes": ["A learned potential took the relaxation's first steps, and DFT finished it. No distortion of lower symmetry was looked for, except any that an order of spins or orbitals brings, so the crystal may be unstable against one.", "The values with spin–orbit coupling rest on a further run, with no atom moved. All the others leave it out.", "The hull is built from a list of measured and predicted phases of these elements, in the same method. Most of those were relaxed by a learned potential and then loosely by DFT, which in a few left the potential's cell as it was.", "In our tests the cohesive energies of 22 transition metals missed by 0.4 eV per atom on average, and a compound carries its elements' errors in proportion.", "The states at the Fermi level are averaged over about 0.1 eV.", "A label such as Pt1 counts that element's sites, in the structure's order.", "The formation energy is relative to hcp Y (ferromagnetic in r²SCAN, unlike the real metal; the moments lower that metal by about 40 meV per Y atom), fcc Pt, fcc Cu and fcc Al.", "Our list of phases has no other structure of this formula, so none was compared."], "values": {"formation_energy_eV_per_atom": -1.034, "energy_above_hull_meV_per_atom": 29, "cohesive_energy_eV_per_atom": 5.39, "band_gap_eV": 0.0, "states_at_fermi_level_per_eV_per_atom": 0.62, "unenhanced_sommerfeld_coefficient_mJ_per_K2_per_mol_of_atoms": 1.47, "density_g_per_cm3": 8.58, "volume_Å3_per_atom": 18.09, "magnetic_order": "none", "formation_energy_with_spin_orbit_eV_per_atom": -1.028, "band_gap_with_spin_orbit_eV": 0.0, "states_at_fermi_level_with_spin_orbit_per_eV_per_atom": 0.58, "dimensions_of_bonding": 3, "is_polar": false, "nearest_neighbours_Å": {"Pt–Al": 2.45, "Cu–Al": 2.46, "Y–Pt": 3.19}, "neighbours": {"Y": "6 Pt (4 at 3.19 and 2 at 3.31 Å), 8 Al (4 at 3.21 and 4 at 3.34 Å) and 2 Cu at 3.31 Å", "Pt1": "4 Al at 2.46 Å, 4 Cu at 2.95 Å and 4 Y at 3.31 Å [distorted cuboctahedron]", "Pt2": "5 Al (1 at 2.45 and 4 at 2.53 Å) and 4 Y at 3.19 Å", "Cu": "4 Al at 2.46 Å, 4 Pt at 2.95 Å and 4 Y at 3.31 Å [distorted cuboctahedron]", "Al1 and Al2": "4 Pt at 2.53 Å, 4 Al at 2.95 Å and 4 Y at 3.34 Å [distorted cuboctahedron]", "Al3": "3 Pt (1 at 2.45 and 2 at 2.46 Å), 2 Cu at 2.46 Å and 4 Y at 3.21 Å"}, "lowest_mixture_of_other_formulas": [{"formula": "Y3Pt5Al6", "space_group": "Immm", "share_of_atoms": 0.738, "formation_energy_eV_per_atom": -1.199, "structure_is_from": "our own calculations"}, {"formula": "YPtAl", "space_group": "Pnma", "share_of_atoms": 0.11, "formation_energy_eV_per_atom": -1.241, "structure_is_from": "the Materials Project"}, {"formula": "Cu10Al3", "space_group": "P6_3/m", "share_of_atoms": 0.088, "formation_energy_eV_per_atom": -0.188, "structure_is_by_analogy": true}, {"formula": "YCu6Al5", "space_group": "Fddd", "share_of_atoms": 0.065, "formation_energy_eV_per_atom": -0.411, "structure_is_by_analogy": true}], "energy_above_that_mixture_meV_per_atom": 29}, "structure": {"cell": {"a": 4.178, "c": 10.365}, "sites": [["Y", "2g", 0, 0.5, 0.248], ["Pt", "1a", 0, 0, 0], ["Pt", "2g", 0, 0.5, 0.637], ["Cu", "1b", 0.5, 0.5, 0], ["Al", "1c", 0.5, 0.5, 0.5], ["Al", "1d", 0, 0, 0.5], ["Al", "2g", 0, 0.5, 0.8738]], "relaxed_in": "r²SCAN", "before_relaxation": {"source": "a calculated one from the Alexandria database", "space_group": "P-4m2", "cell": {"a": 4.143, "c": 10.713}, "sites": [["Y", "2g", 0, 0.5, 0.2503], ["Pt", "1a", 0, 0, 0], ["Pt", "2g", 0, 0.5, 0.6385], ["Cu", "1b", 0.5, 0.5, 0], ["Al", "1c", 0.5, 0.5, 0.5], ["Al", "1d", 0, 0, 0.5], ["Al", "2g", 0, 0.5, 0.8715]]}}, "notes_on_the_results": {"notes": ["No lower state came from starting with parallel or opposed spins."]}, "run_times": {"relaxation_and_ground_state": ["The learned potential PET-MAD, first guess at the structure, which DFT may not use (10 atoms): 11 s on 4 vCPUs (AMD EPYC).", "r²SCAN single point, 8 runs (10 atoms): from 10 s (196 k-points, light settings) to 32 s (196 k-points, spin-polarised, light settings) on 4 vCPUs (AMD EPYC), summing to 2.6 min.", "r²SCAN single point, 4 runs (20 atoms, spin-polarised, light settings): from 15 s (98 k-points) to 31 s (108 k-points) on 16 vCPUs (AMD EPYC), summing to 85 s.", "r²SCAN relaxation (10 atoms, 200 k-points, 6 steps): 32 s on 4 vCPUs (AMD EPYC).", "r²SCAN relaxation (10 atoms, 486 k-points, 4 steps): 10 s on 16 vCPUs (AMD EPYC).", "r²SCAN single point with band energies (10 atoms, 256 k-points, bands at 126 k-points): 12 s on 16 vCPUs (AMD EPYC).", "r²SCAN single point with density of states (10 atoms, 147 k-points, 1,176-point k-mesh for the density of states): 23 s on 4 vCPUs (AMD EPYC).", "r²SCAN+SOC single point with density of states (10 atoms, 147 k-points, 1,176-point k-mesh for the density of states): 21 s on 16 vCPUs (AMD EPYC).", "Together these used 49 vCPU-minutes."]}}